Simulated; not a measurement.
{"formula": "Rh7SnBi2Te2", "space_group": "C2/m", "property": "Bader charges", "method": {"name": "r²SCAN, with Bader's analysis of the density", "program": "our DFT code", "known_error": "In our tests on over 100 crystals, our DFT code's and VASP's mean charges of an element differed by 0.01 e in the median, and by about 0.3 e at most, in perchlorates, where our DFT code's match a calculation with all the electrons."}, "notes": ["Sites are numbered by element in the order of the structure's list, and are given only where an element's atoms differ by 0.05 e or more.", "A Bader charge is not an oxidation state: in a salt it's usually smaller, and in an alloy it also counts how the atoms share the space.", "Our own script averages the atoms' charges, and gives any maximum of the density on a bond between two like atoms of a non-metal or metalloid to those atoms.", "Electrons between the atoms, as in an electride, count as an atom's unless the density has a maximum there.", "The values leave out spin–orbit coupling."], "caution": "The crystal's structure or ground state is in some doubt; see the notes after the results.", "values": {"mean_charges_e": {"Rh": -0.31, "Sn": 0.93, "Bi": 0.45, "Te": 0.15}, "charges_of_unlike_sites_e": {"Rh1": -0.29, "Rh2": -0.43, "Rh3": -0.25}, "mean_basin_volumes_Å3": {"Rh": 17.5, "Sn": 14.0, "Bi": 25.2, "Te": 25.5}}, "structure": {"cell": {"a": 5.659, "b": 5.682, "c": 14.93, "beta": 97.28}, "sites": [["Rh", "2a", 0, 0, 0], ["Rh", "4i", 0.1191, 0, 0.4147], ["Rh", "8j", 0.2075, 0.2499, 0.8738], ["Sn", "2b", 0, 0.5, 0], ["Bi", "4i", 0.3573, 0, 0.5874], ["Te", "4i", 0.0792, 0, 0.2373]], "relaxed_in": "r²SCAN", "starting_structure": "a calculated one from the Alexandria database"}, "ground_state": {"method": "r²SCAN", "program": "our DFT code", "energy_above_hull_meV_per_atom": 74, "magnetic_order": "none"}, "notes_on_the_results": {"notes": ["The remaining notes are on the crystal's structure and ground state.", "Started from a learned potential's guess instead, DFT relaxes the crystal into another form, with space group I4/mmm and 20.25 Å³ per atom, which is 4 meV per atom lower."]}, "run_times": {"this_property": ["Our DFT code, r²SCAN single point with Bader charges (12 atoms, 405 k-points): 15 s on 16 vCPUs (AMD EPYC)."]}}